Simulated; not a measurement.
{"series": "Ca on C's site in different crystals, at a charge of +3, as a scatterer of heat", "what_changes": "the host, in order of its own conductivity", "about": "These values are gathered from the members' own records, and the series may have further members that aren't given here. A pair of members is compared in the methods that have both. The methods disagree on it if two put it in opposite orders, each by more than any stated margin, and it's otherwise too close to tell if one is within that margin. Signs are counted likewise. A percentage is null where the mean size is within the margin. Agreement between methods doesn't show that they're right.", "quantities": [{"quantity": "the thermal resistivity that 1e20 defects per cm³ add at 300 K, in m K/kW", "methods_and_checks": ["Each value is from VASP's force constants in that method, our T-matrix for one defect, and phono3py's Boltzmann equation, with our own sum over the three lowest branches. HSE06 and PBEsol take part of their force constants from r²SCAN, so the three aren't independent. Scattering by free carriers is left out, and for dopants that give them the measured added resistivity is typically four times r²SCAN's. For other impurities r²SCAN's is typically off by a factor of 1.6, either way. Both missed our pass mark of 1.5. Defects nearly always lower the conductivity, so the tally of signs says little here."], "members": [{"member": "4H-SiC", "note": "It's rough in every method, for a reason that its own record gives. It's at 2b (0.3333, 0.6667, 0.4381). In r²SCAN the guest has moved 1.0 Å off the site of the C that it replaces, so it isn't a plain substitution.", "r²SCAN": 5.66, "HSE06": 6.32, "PBEsol": 5.92}, {"member": "3C-SiC", "note": "In r²SCAN the guest has moved 1.0 Å off the site of the C that it replaces, so it isn't a plain substitution.", "r²SCAN": 4.27, "HSE06": 5.24, "PBEsol": 4.91}], "agreement": {"all methods": {"on_each_member's_sign": {"agree": 2, "disagree": 0}, "on_each_pair's_order": {"agree": 1, "disagree": 0}}, "HSE06 against r²SCAN": {"on_each_member's_sign": {"agree": 2, "disagree": 0}, "on_each_pair's_order": {"agree": 1, "disagree": 0}, "mean_difference": 0.815, "mean_absolute_difference_as_percent_of_the_mean_size": 16.4, "mean_absolute_difference_in_changes_between_members_as_percent_of_their_mean_size": 22.3}, "PBEsol against r²SCAN": {"on_each_member's_sign": {"agree": 2, "disagree": 0}, "on_each_pair's_order": {"agree": 1, "disagree": 0}, "mean_difference": 0.45, "mean_absolute_difference_as_percent_of_the_mean_size": 9.1, "mean_absolute_difference_in_changes_between_members_as_percent_of_their_mean_size": 27.3}}}, {"quantity": "the fall in the conductivity, as a mean over directions, at 300 K with 1e20 defects per cm³, in per cent", "methods_and_checks": ["Each value is from VASP's force constants in that method, our T-matrix for one defect, and phono3py's Boltzmann equation, with our own sum over the three lowest branches. HSE06 and PBEsol take part of their force constants from r²SCAN, so the three aren't independent. Scattering by free carriers is left out, and for dopants that give them the measured added resistivity is typically four times r²SCAN's. For other impurities r²SCAN's is typically off by a factor of 1.6, either way. Both missed our pass mark of 1.5. Defects nearly always lower the conductivity, so the tally of signs says little here."], "members": [{"member": "4H-SiC", "note": "It's rough in every method, for a reason that its own record gives. It's at 2b (0.3333, 0.6667, 0.4381). In r²SCAN the guest has moved 1.0 Å off the site of the C that it replaces, so it isn't a plain substitution.", "r²SCAN": 70.0, "HSE06": 74.1, "PBEsol": 71.0}, {"member": "3C-SiC", "note": "In r²SCAN the guest has moved 1.0 Å off the site of the C that it replaces, so it isn't a plain substitution.", "r²SCAN": 67.0, "HSE06": 73.0, "PBEsol": 69.5}], "agreement": {"margin": 1.0, "all methods": {"on_each_member's_sign": {"agree": 2, "disagree": 0}, "on_each_pair's_order": {"agree": 1, "disagree": 0}}, "HSE06 against r²SCAN": {"on_each_member's_sign": {"agree": 2, "disagree": 0}, "on_each_pair's_order": {"agree": 1, "disagree": 0}, "mean_difference": 5.05, "mean_absolute_difference_as_percent_of_the_mean_size": 7.4, "mean_absolute_difference_in_changes_between_members_as_percent_of_their_mean_size": 63.3}, "PBEsol against r²SCAN": {"on_each_member's_sign": {"agree": 2, "disagree": 0}, "on_each_pair's_order": {"agree": 1, "disagree": 0}, "mean_difference": 1.75, "mean_absolute_difference_as_percent_of_the_mean_size": 2.6, "mean_absolute_difference_in_changes_between_members_as_percent_of_their_mean_size": 50.0}}}, {"quantity": "the guest's mean stiffness against being moved alone, as a change in per cent from that of the atom that it replaces", "methods_and_checks": ["Each value is from VASP's force constants in that method, our T-matrix for one defect, and phono3py's Boltzmann equation, with our own sum over the three lowest branches. HSE06 and PBEsol take part of their force constants from r²SCAN, so the three aren't independent. Scattering by free carriers is left out, and for dopants that give them the measured added resistivity is typically four times r²SCAN's. For other impurities r²SCAN's is typically off by a factor of 1.6, either way. Both missed our pass mark of 1.5."], "members": [{"member": "4H-SiC", "note": "It's rough in every method, for a reason that its own record gives. It's at 2b (0.3333, 0.6667, 0.4381). In r²SCAN the guest has moved 1.0 Å off the site of the C that it replaces, so it isn't a plain substitution.", "r²SCAN": -47.0, "HSE06": -47.0, "PBEsol": -47.0}, {"member": "3C-SiC", "note": "In r²SCAN the guest has moved 1.0 Å off the site of the C that it replaces, so it isn't a plain substitution.", "r²SCAN": -47.0, "HSE06": -48.0, "PBEsol": -48.0}], "agreement": {"margin": 2.0, "all methods": {"on_each_member's_sign": {"agree": 2, "disagree": 0}, "on_each_pair's_order": {"agree": 0, "disagree": 0, "too_close_to_tell": 1}}, "HSE06 against r²SCAN": {"on_each_member's_sign": {"agree": 2, "disagree": 0}, "on_each_pair's_order": {"agree": 0, "disagree": 0, "too_close_to_tell": 1}, "mean_difference": -0.5, "mean_absolute_difference_as_percent_of_the_mean_size": 1.1, "mean_absolute_difference_in_changes_between_members_as_percent_of_their_mean_size": null}, "PBEsol against r²SCAN": {"on_each_member's_sign": {"agree": 2, "disagree": 0}, "on_each_pair's_order": {"agree": 0, "disagree": 0, "too_close_to_tell": 1}, "mean_difference": -0.5, "mean_absolute_difference_as_percent_of_the_mean_size": 1.1, "mean_absolute_difference_in_changes_between_members_as_percent_of_their_mean_size": null}}}]}